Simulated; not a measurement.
{"formula": "NiMn2SnO6", "space_group": "P1", "property": "orbital make-up of the electronic states", "method": {"name": "r²SCAN+U (U = 2.4 eV on Ni and 1.7 eV on Mn), with Löwdin's projections of the states", "program": "our DFT code", "known_error": "In our tests on eleven compounds of Cr to Ni, VASP's U, which acts on other orbitals than our DFT code's, gave the d states 1 to 9 points more of the valence edge, in one made the lowest empty state another band's, and moved the d states' centre up by up to 0.4 eV and the anion's p down by up to 0.6 in the five where those were compared, while another choice of orbitals often changes a share by 10 to 60% of itself."}, "notes": ["Our DFT code projects the states on free atoms' orbitals, made orthogonal by Löwdin's method, and our own script averages over energy, so counts and shares are approximate.", "A shell's centre is the mean energy of the middle 80% of its filled states, over all its element's atoms, and its marks are the means around their 10% and 90% points. Its count includes its share of the bonds, so a formally empty shell has one too.", "What a shell has below the lowest energy that is counted, as in the 2s bands of N, O and F, is left out, so its count can be short.", "Energies are from the valence-band top, and states are counted down to −12 eV, or −17 for Sn 5s. A shell may have gaps between its marks, so its centre is a mean and needn't be a level. Weight in a distant band can pull a mark far out, and the centre too.", "The U lowers the filled states of the shell that it acts on and raises the empty ones, so these figures depend on its size.", "The shares of the highest filled and the lowest empty state are means over any states that are degenerate with them. Those within 0.3 eV can differ, since a flatter band nearby can outweigh that state.", "The rest of the states lies in shells that aren't named, such as most elements' outer s, or in no orbital, as between the atoms. Most metals' empty p shells aren't projected on, so their neighbours' counts and shares take in part of that weight.", "These states are calculated without spin–orbit coupling, which would split Sn 5p.", "The remaining notes are on the crystal's structure and ground state.", "In our tests on oxides, the gap in r²SCAN with a U missed measured ones by 0.5 eV on average, and was about as often too wide as too narrow.", "r²SCAN+U can choose the wrong magnetic order, or give one to a crystal that really has none."], "caution": "The crystal's structure or ground state is in some doubt; see the notes after the results.", "values": {"filled_shells": {"Ni 3d": {"electrons_per_atom": 8.2, "centre_eV": -3.53, "lower_mark_eV": -6.1, "upper_mark_eV": -1.8}, "Mn 3d": {"electrons_per_atom": 4.9, "centre_eV": -4.13, "lower_mark_eV": -6.4, "upper_mark_eV": -1.5}, "Sn 5s": {"electrons_per_atom": 0.6, "centre_eV": -7.71, "lower_mark_eV": -8.5, "upper_mark_eV": -3.9}, "Sn 5p": {"electrons_per_atom": 0.9, "centre_eV": -5.45, "lower_mark_eV": -6.9, "upper_mark_eV": -2.8}, "O 2p": {"electrons_per_atom": 5.1, "centre_eV": -4.02, "lower_mark_eV": -6.6, "upper_mark_eV": -1.8}}, "shares_within_0.3_eV_of_the_valence_band_top_percent": {"O 2p": 53, "Mn 3d": 39, "Ni 3d": 2, "Sn 5p": 1, "the rest": 4}, "shares_within_0.3_eV_of_the_conduction_band_bottom_percent": {"Mn 3d": 52, "O 2p": 37, "Ni 3d": 2, "Sn 5p": 1, "the rest": 8}, "shares_of_the_highest_filled_state_percent": {"O 2p": 56, "Mn 3d": 38, "Ni 3d": 2, "the rest": 4}, "shares_of_the_lowest_empty_state_percent": {"Mn 3d": 55, "O 2p": 33, "Ni 3d": 2, "Sn 5p": 1, "Sn 5s": 1, "the rest": 8}, "other_spins_edge_below_the_valence_band_top_eV": 1.23, "other_spins_edge_above_the_conduction_band_bottom_eV": 1.84, "top_and_bottom_have_opposite_spins": false}, "structure": {"cell": {"a": 5.125, "b": 5.17, "c": 5.452, "alpha": 64.54, "beta": 62.16, "gamma": 60.52}, "sites": [["Ni", "1a", 0, 0, 0], ["Mn", "1a", 0.2953, 0.2949, 0.1045], ["Mn", "1a", 0.7938, 0.7975, 0.6083], ["Sn", "1a", 0.4953, 0.5005, 0.4967], ["O", "1a", 0.0957, 0.3987, 0.8289], ["O", "1a", 0.176, 0.8916, 0.3312], ["O", "1a", 0.4187, 0.7098, 0.7952], ["O", "1a", 0.5737, 0.2081, 0.2957], ["O", "1a", 0.6876, 0.0957, 0.8051], ["O", "1a", 0.9026, 0.5869, 0.3128]], "relaxed_in": "r²SCAN+U (U = 2.4 eV on Ni and 1.7 eV on Mn)", "starting_structure": "a calculated one from the Alexandria database"}, "ground_state": {"method": "r²SCAN+U", "program": "our DFT code", "energy_above_hull_meV_per_atom": 69, "magnetic_order": "ferrimagnetic"}, "notes_on_the_results": {"notes": ["The remaining notes are on the crystal's structure and ground state.", "The electrons with a U may settle in several states, and this is the lowest that a search found in this cell."]}, "run_times": {"this_property": ["Our DFT code, r²SCAN+U single point with density of states (10 atoms, 7×7×7 k-mesh, 2,028-point k-mesh for the density of states, spin-polarised): 1.9 min on 16 vCPUs (AMD EPYC)."]}}